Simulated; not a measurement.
{"series": "A free film of polar orthorhombic (Pca2₁) Hf0.5Zr0.5O2 with (011) faces, 8 layers of cations thick, at its crystal's own lattice, with 3 × (H2O taken up) on each face of the cell", "what_changes": "what cancels the polarisation's bound charge", "about": "These values are gathered from the members' own records, and the series may have further members that aren't given here. A pair of members is compared in the methods that have both. The methods disagree on it if two put it in opposite orders, each by more than any stated margin, and it's otherwise too close to tell if one is within that margin. Signs are counted likewise. A percentage is null where the mean size is within the margin. Agreement between methods doesn't show that they're right.", "quantities": [{"quantity": "the film's energy over the compound's usual crystal, against free H2O at 0 K, in meV per cation", "methods_and_checks": [{"for": ["nothing"], "about": "Single points, in VASP unless another code is named, on r²SCAN+rVV10 structures that the learned potential PET-MAD searched, at 0 K with static nuclei. One-shot HSE06 is HSE06's energy and levels on r²SCAN+rVV10's orbitals, without self-consistency. r²SCAN+rVV10's adsorption energies of water, with no vibrations, against 10 heats measured on oxides' powders: 39% off on average (our mark is 25%), and 10 are too large in size; the changes between them are 59% off (mark 50%), and 26 of 33 go the right way. This missed our marks. r²SCAN+rVV10's adsorption energies of water and ammonia, with no vibrations, against 6 from thermal desorption off single faces of TiO2 and MgO: 24% off on average (our mark is 25%), and 5 are too large in size; the changes between them are 40% off (mark 50%), and 6 of 6 go the right way. This met our marks. r²SCAN+rVV10's surface energies with water, against 7 measured on powders: 62% off on average (our mark is 25%), and 0 are too large in size; the changes between them are 92% off (mark 50%), and 13 of 17 go the right way. This missed our marks. A search with twice the effort, from another seed, found a lower form, by over 0.02 J/m², in 3 of 34 films with an ending or moved ions that keep their phase. The largest gain was 0.09 J/m², or 8% of their mean surface energy. The records give the forms so found, but a film with no such start may have missed as much."}, {"for": ["1 × (H⁺ taken off on the polarisation's positive face and H⁺ added on its negative one)"], "about": "Single points, in VASP unless another code is named, on r²SCAN+rVV10 structures that the learned potential PET-MAD searched, at 0 K with static nuclei. One-shot HSE06 is HSE06's energy and levels on r²SCAN+rVV10's orbitals, without self-consistency. It hasn't been checked against measurements. A search with twice the effort, from another seed, found a lower form, by over 0.02 J/m², in 3 of 34 films with an ending or moved ions that keep their phase. The largest gain was 0.09 J/m², or 8% of their mean surface energy. The records give the forms so found, but a film with no such start may have missed as much."}], "members": [{"member": "nothing", "note": "Its faces have over 11 μC/cm² of uncancelled charge. The bare film that its change counts from is only metastable, 0.35 J/m² over one that has left the phase, in r²SCAN+rVV10.", "r²SCAN+rVV10": 55.2, "r²SCAN": 51.7, "PBEsol": 33.6, "LDA": -59.1, "one-shot HSE06": 86.3}, {"member": "1 × (H⁺ taken off on the polarisation's positive face and H⁺ added on its negative one)", "note": "The bare film that its change counts from is only metastable, 0.35 J/m² over one that has left the phase, in r²SCAN+rVV10. Some of its molecules are on no cation, and its levels depend on how those are turned, so they aren't compared.", "r²SCAN+rVV10": 5.7, "r²SCAN": 4.8, "PBEsol": -18.1, "LDA": -106.4, "one-shot HSE06": 44.5}], "agreement": {"margin": 3.0, "all methods": {"on_each_member's_sign": {"agree": 0, "disagree": 2}, "on_each_pair's_order": {"agree": 1, "disagree": 0}}, "r²SCAN against r²SCAN+rVV10": {"on_each_member's_sign": {"agree": 2, "disagree": 0}, "on_each_pair's_order": {"agree": 1, "disagree": 0}, "mean_difference": -2.2, "mean_absolute_difference_as_percent_of_the_mean_size": 7.2, "mean_absolute_difference_in_changes_between_members_as_percent_of_their_mean_size": 5.3}, "PBEsol against r²SCAN+rVV10": {"on_each_member's_sign": {"agree": 1, "disagree": 1}, "on_each_pair's_order": {"agree": 1, "disagree": 0}, "mean_difference": -22.7, "mean_absolute_difference_as_percent_of_the_mean_size": 74.5, "mean_absolute_difference_in_changes_between_members_as_percent_of_their_mean_size": 4.4}, "LDA against r²SCAN+rVV10": {"on_each_member's_sign": {"agree": 0, "disagree": 2}, "on_each_pair's_order": {"agree": 1, "disagree": 0}, "mean_difference": -113.0, "mean_absolute_difference_as_percent_of_the_mean_size": 371.8, "mean_absolute_difference_in_changes_between_members_as_percent_of_their_mean_size": 4.4}, "one-shot HSE06 against r²SCAN+rVV10": {"on_each_member's_sign": {"agree": 2, "disagree": 0}, "on_each_pair's_order": {"agree": 1, "disagree": 0}, "mean_difference": 34.9, "mean_absolute_difference_as_percent_of_the_mean_size": 114.8, "mean_absolute_difference_in_changes_between_members_as_percent_of_their_mean_size": 15.6}}}, {"quantity": "the polar shift in the film's middle, as a percentage of the crystal's", "methods_and_checks": ["Single points, in VASP unless another code is named, on r²SCAN+rVV10 structures that the learned potential PET-MAD searched, at 0 K with static nuclei. One-shot HSE06 is HSE06's energy and levels on r²SCAN+rVV10's orbitals, without self-consistency. It hasn't been checked against measurements. A search with twice the effort, from another seed, found a lower form, by over 0.02 J/m², in 3 of 34 films with an ending or moved ions that keep their phase. The largest gain was 0.09 J/m², or 8% of their mean surface energy. The records give the forms so found, but a film with no such start may have missed as much. With hydrogen on the faces, the levels depend on which of several nearly tied arrangements is lowest. In 33 of our first 94 watered films with several forms, those within 0.1 eV of each other differed by over 0.5 eV in the vacuum's step, and by up to 1.9 eV, or 30% of an ionisation energy."], "members": [{"member": "nothing", "note": "Its faces have over 11 μC/cm² of uncancelled charge. The bare film that its change counts from is only metastable, 0.35 J/m² over one that has left the phase, in r²SCAN+rVV10.", "r²SCAN+rVV10": 64.0}, {"member": "1 × (H⁺ taken off on the polarisation's positive face and H⁺ added on its negative one)", "note": "The bare film that its change counts from is only metastable, 0.35 J/m² over one that has left the phase, in r²SCAN+rVV10. Some of its molecules are on no cation, and its levels depend on how those are turned, so they aren't compared.", "r²SCAN+rVV10": 107.0}]}]}